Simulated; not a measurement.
{"formula": "KMn8O16", "space_group": "P-1", "property": "plasma frequency and Fermi velocity", "method": {"name": "r²SCAN+U (U = 1.7 eV on Mn)", "program": "The DFT code and BoltzTraP2 26.3.1", "known_error": "In our tests on 28 metals, its plasma frequencies missed the measured ones by 13% in the median and were mostly too high, most of all in the magnets Fe and FeSn, at 1.7 and 2.6 times the measured."}, "notes": ["BoltzTraP2 interpolated the bands from 1122 irreducible k-points. The sums over the Fermi surface are at 300 K, without spin–orbit coupling. The plasma frequency is Drude's, unscreened. All electrons are taken to have one mean free path λ, which isn't calculated. Correlations that make electrons heavier are left out.", "These figures depend on the U, and this method can leave a real Mott insulator metallic.", "These are the figures of the magnetic order that is given, and can change much with that order.", "The remaining notes are on the crystal's structure and ground state.", "r²SCAN+U can choose the wrong magnetic order, or give one to a crystal that really has none."], "caution": "The crystal's structure or ground state is in some doubt; see the notes after the results.", "structure": {"cell": {"a": 5.74, "b": 7.098, "c": 7.073, "alpha": 87.27, "beta": 78.28, "gamma": 78.24}, "sites": [["K", "1a", 0, 0, 0], ["Mn", "2i", 0.0762, 0.1812, 0.5148], ["Mn", "2i", 0.1666, 0.5138, 0.8184], ["Mn", "2i", 0.3343, 0.4821, 0.1815], ["Mn", "2i", 0.4255, 0.8158, 0.4843], ["O", "2i", 0.0223, 0.6233, 0.2926], ["O", "2i", 0.1471, 0.3577, 0.047], ["O", "2i", 0.1644, 0.7068, 0.6245], ["O", "2i", 0.1694, 0.9531, 0.3589], ["O", "2i", 0.3218, 0.0532, 0.6425], ["O", "2i", 0.3294, 0.2943, 0.3784], ["O", "2i", 0.3496, 0.6405, 0.952], ["O", "2i", 0.4791, 0.3824, 0.7071]], "relaxed_in": "r²SCAN+U (U = 1.7 eV on Mn)", "starting_structure": "a calculated one from the Materials Project"}, "values": {"plasma_frequency_eV": 0.8, "rms_fermi_velocity_1e5_m_per_s": 1.14, "resistivity_times_mean_free_path_1e-16_ohm_m2": 91.6, "lowest_plasma_frequency_eV": 0.3, "highest_plasma_frequency_eV": 1.27, "resistivity_times_mean_free_path_along_best_axis_1e-16_ohm_m2": 36.8, "resistivity_times_mean_free_path_along_worst_axis_1e-16_ohm_m2": 613, "spin_polarisation_of_current_percent": 100}, "ground_state": {"method": "r²SCAN+U", "program": "dft", "energy_above_hull_meV_per_atom": 0, "magnetic_order": "ferrimagnetic", "kind_of_order_is_decided_in_this_method": false}, "notes_on_the_results": {"notes": ["The plasma frequency is 1.27 eV at 3° from a, 0.48 at 21° from the normal to the ac plane and 0.30 at 20° from the normal to the ab plane, with a root mean square of 0.80.", "The resistivity times λ is 36.8 × 10⁻¹⁶ Ω m² along a, 253 at 21° from the normal to the ac plane and 613 at 20° from the normal to the ab plane, with a harmonic mean of 91.6.", "The mean plasma frequency is 0.80 eV for the majority spin and 0.00 eV for the minority spin, which add in squares. In these sums the two spins have 0.21 and 0.00 states per eV and atom. With one relaxation time, the current's spin polarisation is 100%, in favour of the majority spin.", "The remaining notes are on the crystal's structure and ground state.", "The magnetic order is undecided, since the lowest states are too close to rank with confidence.", "The ground state's Fermi level lies about 0.3 eV above a gap of about 1.3 eV, with 1 electron between them for every 25 atoms.", "The crystal comes out as a metal with its U, which suits insulators: a U favours moments, and an order of charges or orbitals that would open a gap can be missed."]}, "run_times": {"this_property": ["r²SCAN+U single point with band energies, 9 runs (25 atoms, 324 k-points, spin-polarised): from 96 s (bands at 194 k-points) to 4.1 min (bands at 320 k-points) on 16 vCPUs (Intel Xeon), summing to 22 min.", "BoltzTraP2, band interpolation and Boltzmann transport, 3 runs (25 atoms, 5 bands): from 2 s (146 irreducible k-points) to 5 s (1,122 irreducible k-points) on 4 vCPUs (AMD EPYC), summing to 10 s.", "Together these used 5.9 vCPU-hours."]}}